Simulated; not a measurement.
{"formula": "TlPb5Cl11", "space_group": "C2/m", "property": "relaxed structure and formation energy", "method": {"name": "r²SCAN+rVV10", "program": "dft"}, "notes": ["A learned potential took the relaxation's first steps, and DFT finished it. No distortion of lower symmetry was looked for, except any that an order of spins or orbitals brings, so the crystal may be unstable against one.", "The values with spin–orbit coupling rest on a further run, with no atom moved. All the others leave it out. In our tests on four compounds of Pb, formation energies lay 0.12 eV per atom below measured enthalpies on average without the coupling, and 0.03 below with it.", "The hull is built from a list of measured and predicted phases of these elements, in the same method. Most of those were relaxed by a learned potential and then loosely by DFT, which in a few left the potential's cell as it was.", "Without spin–orbit coupling, which lowers free atoms of Tl, Pb, Bi and Po, the cohesive energy is too high.", "A label such as Pb1 counts that element's sites, in the structure's order.", "The formation energy is relative to hcp Tl, fcc Pb and Cl₂ molecules.", "Our list of phases has no other structure of this formula, so none was compared.", "Without spin–orbit coupling, the gap in r²SCAN+rVV10 of a halide of Tl or Pb is typically about 10% too narrow.", "With spin–orbit coupling a gap in r²SCAN+rVV10 is usually too narrow, so it needn't be nearer the real one than the gap without."], "values": {"formation_energy_eV_per_atom": -1.344, "energy_above_hull_meV_per_atom": 97, "cohesive_energy_eV_per_atom": 3.24, "band_gap_eV": 2.96, "gap_is_direct": false, "least_direct_gap_eV": 3.03, "density_g_per_cm3": 5.47, "volume_Å3_per_atom": 29.13, "magnetic_order": "none", "formation_energy_with_spin_orbit_eV_per_atom": -1.241, "band_gap_with_spin_orbit_eV": 2.61, "least_direct_gap_with_spin_orbit_eV": 2.68, "dimensions_of_bonding": 3, "is_polar": false, "nearest_neighbours_Å": {"Pb–Cl": 2.82, "Tl–Cl": 3.52}, "neighbours": {"Tl": "10 Cl (4 at 3.52, 2 at 3.61 and 4 at 3.65 Å)", "Pb1": "6 Cl (2 at 2.84 and 4 at 2.97 Å)", "Pb2": "7 Cl at 2.82 to 3.13 Å [distorted PbCl₇ pentagonal bipyramid]", "Cl1": "4 Pb at 3.12 Å and 2 Tl at 3.61 Å", "Cl2": "3 Pb (1 at 2.84 and 2 at 2.95 Å)", "Cl3": "3 Pb (1 at 2.83, 1 at 2.91 and 1 at 3.13 Å) and 1 Tl at 3.52 Å", "Cl4": "3 Pb (1 at 2.82, 1 at 2.95 and 1 at 2.97 Å) and 1 Tl at 3.65 Å"}, "lowest_mixture_of_other_formulas": [{"formula": "PbCl2", "space_group": "Pnma", "share_of_atoms": 0.529, "formation_energy_eV_per_atom": -1.464, "structure_is_from": "the Materials Project"}, {"formula": "TlPb2Cl5", "space_group": "P2_1/c", "share_of_atoms": 0.471, "formation_energy_eV_per_atom": -1.416, "structure_is_from": "the Materials Project"}], "energy_above_that_mixture_meV_per_atom": 97}, "structure": {"cell": {"a": 11.235, "b": 13.002, "c": 7.212, "beta": 109.91}, "sites": [["Tl", "2a", 0, 0, 0], ["Pb", "2b", 0, 0.5, 0], ["Pb", "8j", 0.1836, 0.1791, 0.6971], ["Cl", "2c", 0, 0, 0.5], ["Cl", "4i", 0.3189, 0, 0.613], ["Cl", "8j", 0.0835, 0.228, 0.2788], ["Cl", "8j", 0.1937, 0.376, 0.9053]], "relaxed_in": "r²SCAN+rVV10", "before_relaxation": {"source": "a calculated one from the Alexandria database", "space_group": "C2/m", "cell": {"a": 11.301, "b": 13.279, "c": 7.701, "beta": 110.08}, "sites": [["Tl", "2a", 0, 0, 0], ["Pb", "2b", 0, 0.5, 0], ["Pb", "8j", 0.1856, 0.1797, 0.698], ["Cl", "2c", 0, 0, 0.5], ["Cl", "4i", 0.3203, 0, 0.634], ["Cl", "8j", 0.0916, 0.2214, 0.2978], ["Cl", "8j", 0.1922, 0.3726, 0.9229]]}}, "notes_on_the_results": {"notes": ["Through its 10 Cl, Tl shares faces with 4 Pb, edges with 10 Pb, and corners with 2 Tl. Through its 6 Cl, Pb1 shares edges with 2 Tl and 4 Pb, and corners with 4 Pb (Pb–Cl–Pb 133°). Through its 7 Cl, Pb2 shares faces with 1 Tl and 1 Pb, edges with 2 Tl and 4 Pb, and corners with 4 Pb.", "No moments survive from a start with parallel spins.", "The band gap is indirect, from Γ to the zone-boundary point k = (1, 0, −0.5). The least direct gap lies at the zone-boundary point k = (1, 0, −0.5). Here k is in the reciprocal axes of the conventional cell."], "on_the_method": {"known_error": "On compounds with a large volume per atom in our tests, it missed measured formation enthalpies by 0.06 eV per atom and volumes by 1.7% on average. Its competing phases and elements may have used any of our builds. Put on one zero, their energies agreed within 0.13 meV per atom in nine of ten, but about one magnetic run in fifty ended in another state."}}, "run_times": {"relaxation_and_ground_state": ["The learned potential PET-MAD, first guess at the structure, which DFT may not use (17 atoms): 11 s on 4 vCPUs (Intel Xeon).", "r²SCAN+rVV10 single point (17 atoms, 24 k-points, spin-polarised): 13 s on 16 vCPUs (Intel Xeon).", "r²SCAN+rVV10 single point (17 atoms, 12 k-points): 14 s on 4 vCPUs (Intel Xeon).", "r²SCAN+rVV10 relaxation, 2 runs (17 atoms): 15 s (80 k-points, 2 steps) and 25 s (24 k-points, 8 steps) on 16 vCPUs (Intel Xeon).", "r²SCAN+rVV10 single point with band energies, 3 runs (17 atoms, 24 k-points): from 7 s (bands at 11 k-points) to 17 s (bands at 68 k-points) on 16 vCPUs (Intel Xeon), summing to 38 s.", "r²SCAN+rVV10+SOC single point with band energies, 2 runs (17 atoms, 12 k-points): 13 s (bands at 9 k-points) and 21 s (with a search for the band edges over many further k-points) on 16 vCPUs (Intel Xeon).", "Together these used 35 vCPU-minutes."]}}